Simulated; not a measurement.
{"formula": "CrSnSe3", "space_group": "P2_1/m", "property": "altermagnetism and spin splitting", "method": {"name": "r²SCAN+rVV10", "program": "dft", "known_error": "Its classing of a given order agreed with a second analysis for all 137 antiferromagnets in our tests, so it is as sure as the calculated order and structure."}, "notes": ["In the calculated order, spins are opposed in all of the Cr–Cr pairs at 3.77 Å and in none at 3.80 Å. The real crystal's pattern can be another.", "The values leave out spin–orbit coupling.", "The remaining notes are on the crystal's structure and ground state.", "Without a U, r²SCAN+rVV10 can turn an insulating sulfide or selenide with moments into a metal, as r²SCAN did GaV₄S₈ in our tests, though most such metals had no gap in HSE06 either.", "r²SCAN+rVV10 can give a metal moments that are too large, or that the real one lacks, and can choose the wrong order."], "structure": {"cell": {"a": 6.701, "b": 3.796, "c": 9.208, "beta": 89.25}, "sites": [["Cr", "2e", 0.0767, 0.25, 0.3313], ["Sn", "2e", 0.4257, 0.25, 0.7038], ["Se", "2e", 0.0627, 0.25, 0.8197], ["Se", "2e", 0.3756, 0.25, 0.1579], ["Se", "2e", 0.7732, 0.25, 0.5095]], "relaxed_in": "r²SCAN+rVV10", "starting_structure": "a calculated one from the Alexandria database"}, "values": {"is_altermagnet": false, "largest_spin_moment_within_a_sphere_μB": 2.98}, "ground_state": {"method": "r²SCAN+rVV10", "program": "dft", "energy_above_hull_meV_per_atom": 39, "magnetic_order": "antiferromagnetic"}, "notes_on_the_results": {"notes": ["It isn't an altermagnet, since an inversion takes one spin's atoms to the other's, which makes the two spins' bands the same at every k-point. None of the orders that were searched is one."]}}